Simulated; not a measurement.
{"step": "Cu(P(CH3)3)(Cp)* → Cu(P(CH3)3)* + (Cp)*", "covered_by": "(Cp)*, 6 in the cell, or 3.3 a nm²", "abbreviations": {"Cp": "cyclopentadienyl, C5H5"}, "face": "θ-CuAl₂(001)", "about": "Part of a network of reactions for the thermal atomic layer deposition of CuAl2 on itself. The slab was cut from the crystal at rev-vdW-DF2's lattice (a = 6.044, c = 4.870 Å), and is 7.1 Å thick, with its lowest 55% of atoms held and Al outermost. In rev-vdW-DF2 it had the lowest surface energy of 29 endings of 9 low-index faces that aren't polar, each in its smallest cell, at chemical potentials midway between those of the film's equilibria with its two neighbouring solids. In rev-vdW-DF2's tests of this slab with Cl, CO and an adatom, a finer k-mesh than the energies' moved an energy of adsorption by up to 0.07 eV (5.8%), a wider cell (where the site was the same) by 0.02 eV (1.8%), and more held layers by 0.10 eV (8.0%), where the percentages are of those energies' mean size. The film is taken to be this form of the crystal, though it may grow in another, or be amorphous.", "method": "Plane-wave PAW DFT in our DFT code. rev-vdW-DF2 made the structures and vibrations, from starts that learned potentials proposed, and r²SCAN+rVV10, optB88-vdW and RPBE are single points on those structures. optB88-vdW is close kin to rev-vdW-DF2, so their agreement shows little. RPBE has no dispersion, so it binds large fragments too weakly, to the slab and to each other. A star marks what is adsorbed. Energies are electronic, with no zero-point energy unless they say so. PET-MAD ran with D3 dispersion. The slab is Al80Cu30, with its lowest 60 atoms held, in a cell of 1.83 nm² by 27.5 Å, with a dipole correction. Its k-mesh is 2×2 shifted for structures and 3×3 for energies, which are extrapolated from a Gaussian smearing of 0.2 eV. Each energy had a search for lower electronic states. rev-vdW-DF2's also tested for a magnet, and the other methods have spin only where it found one. In a bond or a structure the slab's atoms are marked (s) and the layer's (l), and z is from the slab's highest atom under the layer alone. Atoms count as bonded within 1.22 times the sum of their covalent radii plus 0.1 Å, and hollows of different stacking aren't told apart. Wavenumbers are with the slab held still, so by the reduced mass the stretch of a bond to one of its atoms is too low, by up to about half where that atom is much the lighter. The layer is held still too, so the stretch of a heavy atom's bond to one of its light atoms can be several times too low. The layer's copies are spectators, and whatever the equation names is added to them. Every structure has that same count, which stay whole on the slab but are arranged anew, and its energy is taken against the layer alone, as its own search arranged it, which needn't be the lowest way. What is added can squeeze the spectators into the rest of a small cell, which can cost more than on a wide face at this coverage. Only a metal atom that is added, bare or in a complex, may bond to spectators, and not if one of its ligands is their like. Any other bond to one counts as another species, and so as another step. Whether such a layer would form, or last at a process's temperature, isn't tested here. Each reactant and product is at its lowest found, in a cell of its own with the whole layer. But Cu(P(CH3)3)(Cp)* was sought by landing the free molecule, so a lower form may lie behind a barrier. A path may pass through such a form, and the values still count from the given one.", "the_layer_alone_in_rev-vdW-DF2": {"copies_by_their_bonds": {"C to 1 Al (×3)": 3, "C to 1 Al": 2, "C to 1 Al (×2)": 1}}, "search": "The learned potential PET-MAD began 32 scans, tried tops in 80 further arrangements of the spectators, and refined the lowest. Another search began from a low pose of Cu(P(CH3)3)(Cp)* that DFT had relaxed. DFT tried only the lowest few paths, and a lower one may exist. Moves between sites, of the spectators too, are taken to be faster than the step.", "known_errors": ["Against 15 barriers of small molecules on Ru, Rh, Ir and NiAl, derived from measurements (three are those of functionals that match molecular beams, one of them RPBE), the mean absolute error was 0.41 eV (46% of the mean size) in rev-vdW-DF2, 0.50 (55%) in r²SCAN+rVV10, 0.35 (39%) in optB88-vdW and 0.16 (18%) in RPBE. On average rev-vdW-DF2 put the 7 from the gas 0.56 eV (77%) too low, the 5 splittings on the surface 0.29 eV (31%) too low and the 3 recombinations 0.28 eV (22%) too high. In rev-vdW-DF2, 29 differences between them of over 0.2 eV (0.87 on average) were 58% off, and 86% had the right sign. So rev-vdW-DF2 missed our pass mark (0.2 eV and 25%, with differences under 50% off and 85% right in sign). RPBE met it. Trends between faces are barely tested. No measured case had a halogen, a precursor or a large ligand, or was on Mo or a silicide.", "In all 26 whole reactions that were checked against tabulated enthalpies (of metal halides, carbonyls and RuO₄), all four methods put the way from the gaseous precursor to the film too far uphill, by a mean 1.6 to 1.9 eV a molecule (47% to 57% of the mean size). Their spread doesn't show this error, and how it's shared among the steps is unknown.", "That check is of clean faces. Among spectators only two values were checked, water's binding among O on Ru and CO's barrier to burning among O on Rh (with 0.44 of a layer, against the measured 0.5), and the mean absolute error was 0.18 eV (20% of the mean size) in rev-vdW-DF2, 0.33 (37%) in r²SCAN+rVV10, 0.18 (21%) in optB88-vdW and 0.27 (30%) in RPBE. These are too few for a pass.", "A lower arrangement may exist. A fragment that is no step's reactant has seldom had such a start.", "Of 161 random states and tops on covered faces, a search twice as long from another seed found one lower by over 0.1 eV for 29 (18%), by 1.12 eV at most, and only a higher one for 25. It found one for 1 of the 2 that had none.", "In 14 random cases with no spin in the narrower cells, VASP's r²SCAN+rVV10 gave the saddles' heights over their two ends within 0.008 eV of this program's on average (1.0% of their mean size), and 0.04 eV at worst."], "outcome": "The top is a saddle that was converged on DFT's forces, with a negative curvature along its mode. DFT relaxations from its two sides gave the structures before and after it. Those could stop at 0.05 eV/Å, so either may be a shelf and no true minimum.", "top_above_the_reactants_eV": {"covered": {"rev-vdW-DF2": 0.49, "r²SCAN+rVV10": 0.3, "optB88-vdW": 0.36, "RPBE": 1.84, "range": "1.54 eV, 206% of their mean size (0.19 eV without RPBE)"}, "clean": {"rev-vdW-DF2": 0.04, "r²SCAN+rVV10": 0.06, "optB88-vdW": 0.03, "RPBE": 0.01}}, "top_above_the_free_molecule_eV": {"covered": {"rev-vdW-DF2": -0.22, "r²SCAN+rVV10": -0.41, "optB88-vdW": -0.63, "RPBE": 2.34, "range": "2.97 eV, 330% of their mean size (0.41 eV without RPBE)", "signs": "differ, but only by RPBE's"}, "clean": {"rev-vdW-DF2": -1.73, "r²SCAN+rVV10": -1.72, "optB88-vdW": -1.91, "RPBE": -0.46}}, "rise_of_the_top_from_the_clean_face_eV": {"rev-vdW-DF2": 1.51, "r²SCAN+rVV10": 1.32, "optB88-vdW": 1.28, "RPBE": 2.8, "range": "1.52 eV, 88% of their mean size (0.23 eV without RPBE)", "signs": "agree"}, "rates": {"about": "By transition-state theory, at kT/h over the highest in free energy of the top and the two sides, with no tunnelling, diffusion or count of equivalent paths. Where two fragments meet, a constant is per site, and is to be multiplied by both coverages. The adsorbate's atoms vibrate harmonically on a rigid slab, with imaginary modes and those under 50 cm⁻¹ raised to that, which understates the entropy of what is loosely bound. They leave out the layer's own vibrations and the entropy of its arrangements. The products apart have no energy here, so no rise to them is counted.", "°C": [200, 300, 400], "forward": {"rev-vdW-DF2_zero_point_change_to_the_top_eV": 0.01, "rev-vdW-DF2_prefactor_over_the_top_at_300_°C_per_s": "6.7e+10", "log10_rate_constant_per_s": {"rev-vdW-DF2": [5.6, 6.5, 7.1], "r²SCAN+rVV10": [7.6, 8.1, 8.5], "optB88-vdW": [6.9, 7.6, 8.0], "RPBE": [-8.9, -5.4, -3.0], "range": [16.5, 13.5, 11.5], "range_without_RPBE": [2.0, 1.6, 1.4]}}, "from_the_gas": {"about": "Of an ideal gas that is trapped at every collision, and then either leaves or takes this step, on 15 sites a nm². It assumes a free way to where the path begins, which may be a ready hole in the layer, so the real chance may be orders of magnitude lower.", "collisions_per_site_and_s_at_10_Pa": [5600.0, 5100.0, 4700.0], "log10_chance_per_collision_if_the_way_in_is_free": {"rev-vdW-DF2": [-5.0, -5.2, -5.3], "r²SCAN+rVV10": [-3.0, -3.5, -3.9], "optB88-vdW": [-0.8, -1.7, -2.3], "RPBE": [-32.2, -27.7, -24.5], "range": [31.4, 26.0, 22.2], "range_without_RPBE": [4.2, 3.5, 3.0]}}}, "in_rev-vdW-DF2": {"apart": {"Cu(P(CH3)3)(Cp)*": "it lies clear of the slab"}, "along_the_path": {"before": {"eV_against_the_top_on_the_structures_mesh": -0.13, "parting_Cu1–C19_Å": 2.19, "bonded": "Cu to 3 Al; C to 1 Al"}, "top": {"eV_against_the_top_on_the_structures_mesh": 0.0, "parting_Cu1–C19_Å": 2.72, "bonded": "Cu to 2 Al; C to 1 Al"}, "after": {"eV_against_the_top_on_the_structures_mesh": -0.57, "parting_Cu1–C19_Å": 3.99, "bonded": "Cu to 3 Al and 1 Cu; C to 1 Al"}}, "at_the_top": {"bonds_to_the_slab_Å": {"Cu1–Al(s)": [2.42, 2.57], "C17–Al(s)": [2.13]}, "own_bonds_Å": {"Cu1–P6": 2.27, "C2–P6": 1.82, "P6–C7": 1.83, "P6–C11": 1.84, "C15–C17": 1.47, "C17–C19": 1.47, "C19–C21": 1.38, "C15–C23": 1.38, "C21–C23": 1.44}, "bader_charge_e": -0.77, "bader_charges_e": {"Cu1": -0.3, "C2": -0.56, "P6": 1.53, "C7": -0.53, "C11": -0.52, "C15": -0.07, "C17": -0.53, "C19": -0.11, "C21": -0.05, "C23": -0.05}, "work_function_eV": {"the_layer_alone": 4.12, "with_it": 3.72}, "wavenumbers_cm-1": "42i 52 66 75 89 104 110 115 126 146 159 172 180 195 204 211 231 250 267 277 337 566 616 649 704 707 717 725 779 784 811 824 829 834 862 896 930 936 947 978 995 1044 1072 1106 1210 1271 1272 1280 1294 1378 1395 1403 1405 1410 1410 1416 1428 1500 2943 2944 2946 2989 3017 3017 3028 3041 3051 3054 3096 3107 3118 3130", "to_the_nearest_spectators_Å": ["H3–H(l) 1.97", "H20–H(l) 1.99", "H18–H(l) 2.05"], "structure_Å": "Cu1 0.00 0.00 1.58; C2 2.84 -0.83 3.52; H3 3.50 -0.01 3.23; H4 3.14 -1.19 4.52; H5 2.93 -1.65 2.79; P6 1.11 -0.24 3.55; C7 1.25 1.27 4.58; H8 0.28 1.76 4.69; H9 1.65 1.02 5.58; H10 1.94 1.97 4.09; C11 0.34 -1.47 4.68; H12 0.94 -1.55 5.60; H13 0.33 -2.46 4.18; H14 -0.69 -1.20 4.94; C15 -4.38 0.73 2.70; H16 -5.38 0.99 2.35; C17 -3.52 -0.28 2.09; H18 -3.98 -1.26 1.92; C19 -2.33 -0.31 2.96; H20 -1.54 -1.05 2.87; C21 -2.46 0.65 3.94; H22 -1.75 0.88 4.72; C23 -3.74 1.29 3.78; H24 -4.12 2.09 4.42; Al(s) -0.64 1.66 -0.28; Al(s) -0.25 -1.15 -0.52; Al(s) -3.00 -0.12 0.03; H(l) 4.48 0.30 1.55; H(l) -2.60 -2.72 3.10; H(l) -4.59 -3.20 1.62"}}, "notes": ["Cu(P(CH3)3)(Cp)* is bound differently on the clean face (Cu to 3 Al; C to 1 Al), so the two faces' values are of unlike states.", "In RPBE the reactant lies above the free molecule at this structure, so barriers and rates from that state mean little there."], "doubts": ["The barrier to getting through the layer from the gas has no estimate here, and may be what limits this step."], "notes_on_the_results": {"doubts": ["The top, with the layer, moves an atom of the slab by about 0.76 Å, so it doesn't simply lie on the face as that was cut."]}, "run_times": ["a search for a fragment's layers with the learned potential PET-MAD (260 atoms): 10,960 s on 16 vCPUs (AMD EPYC).", "anneals by molecular dynamics, and relaxations with a learned potential, and not DFT (170 atoms): 39 s on one shared H100.", "relaxations with a learned potential, and not DFT (170 atoms): 2 s on one shared H100.", "rev-vdW-DF2 relaxation of a slab in our DFT code, 5 runs (170 atoms): 253 to 529 s each on 16 vCPUs (AMD EPYC, Intel Xeon).", "rev-vdW-DF2 single point on a slab in our DFT code, with a search for lower electronic states, 3 runs (170 atoms): 78 to 328 s each on 16 vCPUs (AMD EPYC, Intel Xeon).", "a search for a fragment's poses with the learned potential PET-MAD (134 atoms): 1,659 s on 16 vCPUs (Intel Xeon).", "a search for a step's saddles with the learned potential PET-MAD, 3 runs (134 to 194 atoms): 1,761 to 7,563 s each on 16 vCPUs (AMD EPYC, Intel Xeon).", "a search for a fragment's poses among spectators with the learned potential PET-MAD (194 atoms): 4,506 s on 16 vCPUs (Intel Xeon).", "rev-vdW-DF2 search for a saddle and its ends in our DFT code, with the learned potential PET-MAD choosing the steps, 2 runs (194 atoms): 1,782 to 9,288 s each on 16 vCPUs (Intel Xeon).", "r²SCAN+rVV10 single point on a slab in our DFT code, with a search for lower electronic states, 2 runs (170 to 194 atoms): 218 to 243 s each on 16 vCPUs (AMD EPYC).", "optB88-vdW single point on a slab in our DFT code, with a search for lower electronic states, 2 runs (170 to 194 atoms): 140 to 145 s each on 16 vCPUs (AMD EPYC, Intel Xeon).", "RPBE single point on a slab in our DFT code, with a search for lower electronic states, 2 runs (170 to 194 atoms): 87 to 96 s each on 16 vCPUs (AMD EPYC).", "a run of our DFT code that needed more memory (194 atoms): 342 s on 16 vCPUs (AMD EPYC).", "rev-vdW-DF2 single point on a slab in our DFT code, with a search for lower electronic states (194 atoms): 213 s on 32 vCPUs (AMD EPYC).", "rev-vdW-DF2 force constants of an adsorbate by finite differences in our DFT code, 4 runs (194 atoms): 1,008 to 1,806 s each on 16 vCPUs (AMD EPYC, Intel Xeon)."]}